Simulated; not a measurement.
{"material": "amorphous SiO₂/largely crystalline HfO₂ with an oxide layer of 50% Sc and 50% Zr", "family": "dipole layers between amorphous silica and largely crystalline hafnia", "design": {"dopant": "Sc", "codopant": "Zr", "share": 50}, "added_cations_1e14_per_cm2": {"Sc": 3.63, "Zr": 3.63}, "method": "Learned potentials made this structure. NEP89 quenched the two films, and PET-MAD relaxed them, and then, with every mass set to 25 u, melted the middle of the stack at 5000 K, held it at 3200 K for 4.5 ps, cooled it to 1400 K in 9 ps and then to 100 K, and relaxed it. r²SCAN at 500 eV (PAW, Γ point, dipole correction) then relaxed it for up to 12 steps, towards 0.12 eV/Å. Atoms tagged 0 stayed where the potentials put them, and those tagged 2 moved as one body. The undoped stacks' and crystalline oxides' values were calculated beforehand in the DFT code, with the same PAW files. A threshold shift is the vacuum step of a blank, which is the same stack with a layer of HfO₂, less this stack's.", "check_against_measurements": "This method missed its check: for six elements, differences between mean shifts were 0.32 V off, where 0.25 was allowed and predicting no change gives 0.44. That supports a large change's direction, and not its size. The other quantities are unchecked. Measured with Sc alone, in other stacks: −0.05 V for a whole film of its oxide, with fixed charge taken out (Adachi et al., ECS Transactions 11(4), 157, 2007). No measured shift was compared for Zr.", "limits": "There is no silicon channel, gate metal or fixed charge, and the layer was put at the interface by hand. The potentials have no explicit long-range electrostatics. PET-MAD's energies favour large dipoles more than r²SCAN's do, so it probably exaggerates differences between layers. The slab's free faces can set its gap. The melt's height is fixed by an assumed volume for each oxide, which the added thickness mostly repeats.", "note": "This is one small glass. Its step scatters from glass to glass by 0.6 to 1.2 V, depending on the layer, so only the mean of many is a prediction. A state's shares are as the DFT code divides it among the atoms, and another division would give other shares.", "zero_of_the_shifts": "The blank only adds HfO₂ to HfO₂, which should shift nothing, yet its vacuum step lies 0.26 ± 0.05 V from that of the stack with no layer, for an unknown cause. So the zero of these shifts is unsure by about that much, and those from the blank were mostly more negative than the measured ones. This layer's mean shift is negative from the blank and positive from the stack with no layer, so the calculation doesn't show which way it moves a threshold.", "threshold_shift_of_all_cells_V": {"mean": -0.01, "standard_error": 0.059, "cells": 127, "mean_from_the_stack_with_no_layer": 0.251}, "r2SCAN": {"vacuum_step_hafnia_less_silica_eV": -0.886, "slab_gap_eV": 4.315, "highest_filled_state_shares": {"O": 0.96, "Si": 0.0, "Hf": 0.04, "Zr": 0.0, "Sc": 0.0}, "lowest_empty_state_shares": {"O": 0.34, "Si": 0.0, "Hf": 0.24, "Zr": 0.32, "Sc": 0.08}, "threshold_shift_V": -0.404, "largest_force_left_eV_per_angstrom": 0.048, "dopants": {"Sc": {"effective_coordination_number": 5.12, "oxygen_bond_angstrom": 2.101, "share_of_its_oxygens_on_Si": 0.21, "share_of_its_oxygens_on_Hf": 0.79}, "Zr": {"effective_coordination_number": 4.9, "oxygen_bond_angstrom": 2.082, "share_of_its_oxygens_on_Si": 0.3, "share_of_its_oxygens_on_Hf": 0.7}}, "Si_O_Si_bridges": 43, "oxygens_on_one_Si": 10, "O_O_bonds": 0}, "structure_from_the_learned_potentials": {"cell_angstrom": [10.5, 10.5, 29.0], "elements": "O Si O Si O O O Si Si Si Si O O O O O O O Si O O O O O O O O Si Si O O O Si Si Si Si O O O O O Si O Si Si O O Si O O O Si Si Si O O Si O O O O O O O O O O Si Si O O Si O O O Hf Hf O O O O Hf Hf O O Hf O O O Hf Hf O Hf O O O O O O Hf Hf Hf O Hf Hf O O O O O O O O O Hf Hf Hf O O O O Hf Hf O O O Hf O O Hf O Hf Hf O Hf O O O O Hf O O O O O O O O O O Zr O O Sc O Sc Zr O O O Sc Zr Zr O O Sc", "tags": "0001110010001000011100110010001011000011000011100001111111001111101111101221112211222212211111211122221112111111111222212222221111212121221222221111111111111111111111", "positions_angstrom": [[5.39, 8.342, 6.015], [2.246, 3.444, 6.099], [2.34, 6.485, 8.083], [5.357, 0.168, 14.537], [9.076, 5.274, 10.866], [3.793, 0.118, 15.067], [1.194, 2.421, 5.381], [0.856, 8.887, 6.597], [7.785, 4.437, 10.217], [4.861, 2.137, 6.713], [2.404, 6.354, 6.454], [0.125, 1.775, 7.706], [8.039, 0.37, 10.777], [1.341, 10.381, 6.16], [5.27, 7.155, 8.33], [6.27, 3.005, 6.725], [5.158, 4.375, 8.574], [2.985, 3.818, 9.912], [1.155, 1.611, 11.505], [6.88, 5.468, 17.751], [3.773, 2.955, 5.806], [7.704, 4.504, 8.609], [9.948, 9.232, 10.414], [3.94, 4.79, 12.102], [3.962, 6.274, 6.085], [1.108, 8.76, 8.195], [2.192, 8.01, 10.472], [6.443, 4.4, 7.578], [5.823, 9.786, 6.629], [7.312, 9.922, 6.04], [7.548, 8.254, 12.233], [1.628, 7.661, 5.859], [5.436, 4.222, 11.758], [6.832, 2.755, 14.038], [0.986, 2.712, 8.686], [5.941, 8.342, 9.186], [6.418, 5.698, 6.586], [5.719, 9.681, 8.257], [1.456, 0.165, 12.134], [7.27, 3.505, 15.402], [4.353, 1.982, 8.264], [0.433, 1.247, 6.203], [5.031, 0.62, 6.155], [8.786, 10.09, 6.592], [8.478, 1.707, 11.607], [5.356, 8.378, 10.762], [5.494, 9.687, 13.219], [1.553, 7.498, 9.096], [9.752, 8.802, 6.329], [9.444, 0.815, 5.741], [1.853, 4.984, 5.764], [2.587, 4.138, 11.465], [0.131, 5.219, 10.258], [5.96, 8.394, 12.325], [5.582, 1.724, 14.143], [2.109, 2.765, 12.168], [5.317, 6.803, 14.879], [5.186, 2.935, 10.752], [0.121, 3.906, 9.333], [8.699, 10.322, 8.208], [7.565, 8.404, 9.459], [6.522, 5.192, 10.944], [6.258, 3.938, 13.08], [0.23, 6.613, 9.487], [1.422, 1.697, 9.891], [2.088, 3.343, 7.698], [1.294, 5.118, 11.378], [8.557, 9.704, 9.717], [4.376, 3.198, 9.348], [7.935, 2.93, 10.689], [7.938, 1.908, 13.135], [5.295, 6.881, 6.729], [4.968, 5.338, 15.494], [7.765, 0.344, 23.615], [7.436, 9.094, 21.801], [2.802, 5.825, 16.17], [0.148, 0.528, 18.389], [4.526, 9.044, 17.489], [10.205, 0.348, 23.564], [4.908, 9.1, 21.605], [1.463, 5.906, 14.826], [2.887, 2.067, 19.706], [1.074, 3.844, 22.09], [2.514, 3.842, 23.617], [4.955, 7.348, 23.563], [8.91, 5.594, 23.19], [1.62, 5.413, 17.867], [7.764, 3.844, 23.619], [2.187, 2.094, 21.802], [7.892, 2.017, 19.615], [0.22, 0.033, 15.077], [6.683, 2.196, 18.051], [0.399, 3.8, 18.02], [7.173, 3.855, 20.096], [2.515, 0.343, 23.616], [1.537, 3.839, 19.965], [9.393, 7.132, 16.565], [9.593, 2.382, 18.56], [7.437, 2.095, 21.803], [3.659, 5.593, 23.191], [3.66, 9.092, 23.19], [6.324, 3.845, 22.091], [9.068, 7.268, 19.815], [7.854, 5.667, 19.59], [8.325, 9.12, 19.73], [2.187, 9.094, 21.802], [1.724, 2.184, 17.875], [9.151, 0.395, 19.826], [8.755, 5.959, 14.315], [4.651, 1.831, 16.791], [9.443, 0.213, 16.6], [3.195, 3.807, 16.27], [9.494, 5.238, 18.472], [1.692, 7.678, 16.943], [5.648, 0.352, 17.969], [1.073, 0.344, 22.091], [8.91, 2.094, 23.192], [10.205, 3.849, 23.56], [10.159, 2.101, 21.606], [6.484, 7.256, 19.819], [7.765, 7.344, 23.616], [1.074, 7.344, 22.088], [8.91, 9.094, 23.191], [2.514, 7.342, 23.614], [10.158, 9.103, 21.605], [10.158, 5.602, 21.605], [5.72, 7.421, 17.887], [10.081, 4.034, 16.229], [1.416, 0.613, 19.95], [0.199, 7.127, 18.376], [2.187, 5.592, 21.802], [2.886, 9.03, 16.143], [6.324, 7.344, 22.09], [7.199, 9.107, 18.01], [6.324, 0.343, 22.09], [4.093, 3.676, 18.968], [7.437, 5.593, 21.804], [10.206, 7.349, 23.561], [4.136, 6.233, 18.043], [3.66, 2.093, 23.192], [4.909, 2.099, 21.608], [4.954, 3.848, 23.563], [4.955, 0.345, 23.562], [4.908, 5.602, 21.607], [10.155, 9.062, 18.538], [10.409, 7.355, 12.652], [1.197, 1.728, 14.718], [9.307, 9.172, 14.497], [10.077, 1.891, 11.742], [6.392, 10.311, 15.745], [2.684, 1.866, 15.998], [1.428, 8.974, 14.542], [4.112, 0.717, 19.105], [2.801, 5.52, 19.591], [1.596, 0.019, 16.726], [0.095, 7.301, 14.784], [8.514, 5.16, 16.142], [6.668, 0.311, 19.91], [6.469, 7.465, 15.86], [5.559, 7.056, 13.277], [8.568, 6.66, 12.518], [5.172, 3.719, 17.287], [0.848, 8.815, 11.707], [1.478, 7.058, 19.92], [3.87, 7.5, 15.24], [8.098, 9.123, 16.056]]}, "structure_after_r2SCAN": {"cell_angstrom": [10.5, 10.5, 29.0], "elements": "O Si O Si O O O Si Si Si Si O O O O O O O Si O O O O O O O O Si Si O O O Si Si Si Si O O O O O Si O Si Si O O Si O O O Si Si Si O O Si O O O O O O O O O O Si Si O O Si O O O Hf Hf O O O O Hf Hf O O Hf O O O Hf Hf O Hf O O O O O O Hf Hf Hf O Hf Hf O O O O O O O O O Hf Hf Hf O O O O Hf Hf O O O Hf O O Hf O Hf Hf O Hf O O O O Hf O O O O O O O O O O Zr O O Sc O Sc Zr O O O Sc Zr Zr O O Sc", "tags": "0001110010001000011100110010001011000011000011100001111111001111101111101221112211222212211111211122221112111111111222212222221111212121221222221111111111111111111111", "positions_angstrom": [[5.39, 8.342, 6.015], [2.246, 3.444, 6.099], [2.34, 6.485, 8.083], [5.104, -0.001, 14.305], [9.053, 5.226, 10.814], [3.518, -0.101, 14.747], [1.194, 2.421, 5.381], [0.856, 8.887, 6.597], [7.773, 4.387, 10.205], [4.861, 2.137, 6.713], [2.404, 6.354, 6.454], [0.125, 1.775, 7.706], [8.004, 0.32, 10.729], [1.341, 10.381, 6.16], [5.27, 7.155, 8.33], [6.27, 3.005, 6.725], [5.158, 4.375, 8.574], [2.965, 3.796, 9.905], [1.092, 1.568, 11.479], [6.614, 5.226, 17.433], [3.773, 2.955, 5.806], [7.704, 4.504, 8.609], [9.94, 9.17, 10.439], [3.907, 4.729, 12.096], [3.962, 6.274, 6.085], [1.108, 8.76, 8.195], [2.181, 7.966, 10.49], [6.443, 4.4, 7.578], [5.823, 9.786, 6.629], [7.312, 9.922, 6.04], [7.401, 8.258, 12.162], [1.628, 7.661, 5.859], [5.403, 4.188, 11.72], [6.655, 2.535, 13.908], [0.986, 2.712, 8.686], [5.941, 8.342, 9.186], [6.418, 5.698, 6.586], [5.719, 9.681, 8.257], [1.34, 0.112, 12.083], [6.956, 3.21, 15.345], [4.353, 1.982, 8.264], [0.433, 1.247, 6.203], [5.031, 0.62, 6.155], [8.786, 10.09, 6.592], [8.431, 1.647, 11.554], [5.242, 8.32, 10.657], [5.206, 9.509, 13.025], [1.553, 7.498, 9.096], [9.752, 8.802, 6.329], [9.444, 0.815, 5.741], [1.853, 4.984, 5.764], [2.547, 4.092, 11.459], [0.118, 5.224, 10.252], [5.819, 8.275, 12.189], [5.374, 1.536, 13.861], [2.065, 2.712, 12.152], [5.105, 6.563, 14.578], [5.171, 2.912, 10.715], [0.121, 3.906, 9.333], [8.699, 10.322, 8.208], [7.56, 8.374, 9.448], [6.524, 5.164, 10.949], [6.22, 3.808, 13.014], [0.224, 6.598, 9.453], [1.407, 1.681, 9.876], [2.088, 3.343, 7.698], [1.281, 5.094, 11.364], [8.583, 9.656, 9.71], [4.356, 3.198, 9.331], [7.874, 2.88, 10.668], [7.844, 1.745, 13.081], [5.295, 6.881, 6.729], [4.758, 5.103, 15.19], [7.465, 0.036, 23.227], [7.136, 8.786, 21.414], [2.596, 5.531, 15.812], [-0.116, 0.244, 18.029], [4.244, 8.762, 17.115], [9.905, 0.041, 23.176], [4.608, 8.792, 21.218], [1.29, 5.572, 14.44], [2.627, 1.779, 19.345], [0.774, 3.536, 21.702], [2.214, 3.535, 23.229], [4.655, 7.04, 23.176], [8.61, 5.286, 22.802], [1.36, 5.138, 17.479], [7.464, 3.536, 23.231], [1.887, 1.786, 21.415], [7.645, 1.718, 19.267], [-0.036, -0.196, 14.752], [6.418, 1.89, 17.732], [0.142, 3.51, 17.647], [6.92, 3.555, 19.717], [2.214, 0.035, 23.229], [1.267, 3.545, 19.584], [9.126, 6.853, 16.268], [9.336, 2.1, 18.201], [7.137, 1.787, 21.415], [3.359, 5.285, 22.804], [3.36, 8.784, 22.802], [6.024, 3.537, 21.704], [8.822, 6.976, 19.433], [7.603, 5.373, 19.256], [8.077, 8.824, 19.39], [1.886, 8.786, 21.414], [1.474, 1.899, 17.505], [8.9, 0.096, 19.458], [8.521, 5.704, 14.058], [4.404, 1.53, 16.454], [9.166, -0.003, 16.241], [3.002, 3.528, 15.91], [9.231, 4.927, 18.118], [1.365, 7.392, 16.445], [5.388, 0.05, 17.64], [0.773, 0.036, 21.703], [8.61, 1.786, 22.804], [9.905, 3.541, 23.173], [9.859, 1.793, 21.218], [6.222, 6.958, 19.481], [7.465, 7.036, 23.228], [0.774, 7.036, 21.701], [8.61, 8.786, 22.803], [2.214, 7.034, 23.227], [9.858, 8.795, 21.217], [9.858, 5.295, 21.217], [5.459, 7.127, 17.569], [9.832, 3.779, 15.866], [1.156, 0.312, 19.568], [-0.067, 6.844, 18.011], [1.887, 5.284, 21.414], [2.657, 8.758, 15.784], [6.024, 7.036, 21.703], [6.93, 8.801, 17.681], [6.023, 0.035, 21.702], [3.842, 3.388, 18.602], [7.137, 5.285, 21.416], [9.905, 7.041, 23.173], [3.834, 6.013, 17.712], [3.359, 1.785, 22.804], [4.609, 1.792, 21.22], [4.654, 3.54, 23.175], [4.655, 0.038, 23.175], [4.608, 5.295, 21.219], [9.882, 8.778, 18.134], [10.239, 7.138, 12.445], [0.882, 1.534, 14.473], [9.125, 8.839, 14.257], [10.016, 1.887, 11.693], [6.143, 10.094, 15.484], [2.44, 1.619, 15.653], [1.232, 8.739, 14.063], [3.83, 0.417, 18.743], [2.54, 5.228, 19.221], [1.322, -0.29, 16.348], [-0.058, 6.995, 14.546], [8.269, 4.908, 15.872], [6.41, 0.007, 19.548], [6.23, 7.23, 15.565], [5.446, 6.859, 13.011], [8.361, 6.597, 12.351], [4.981, 3.393, 16.937], [0.836, 8.677, 11.794], [1.224, 6.778, 19.537], [3.631, 7.242, 14.851], [7.868, 8.845, 15.766]]}, "run_times": ["melt and quench of 2 cells with the learned potential PET-MAD, 64 runs (166 atoms): 2,042 to 5,586 s each on 4 vCPUs (AMD EPYC, Intel Xeon).", "r²SCAN relaxation, 128 runs (166 atoms): 121 to 901 s each on 16 vCPUs (AMD EPYC, Intel Xeon).", "HSE06 single point, 4 runs (166 atoms): 577 to 1,641 s each on 16 vCPUs (AMD EPYC, Intel Xeon)."]}